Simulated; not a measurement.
{"formula": "CsCaTmBr6", "space_group": "P312", "property": "Bader charges", "method": {"name": "r²SCAN+rVV10, with Bader's analysis of the density", "program": "our DFT code", "known_error": "In our tests on ten compounds of lanthanides with 4f in the core, our DFT code's charge on the lanthanide was 0.03 to 0.08 e higher than VASP's, and no other element's differed by more."}, "notes": ["A Bader charge is not an oxidation state: in a salt it's usually smaller, and in an alloy it also counts how the atoms share the space.", "Our own script averages the atoms' charges, and gives any maximum of the density on a bond between two like atoms of a non-metal or metalloid to those atoms.", "The remaining notes are on the crystal's structure and ground state.", "Tm is calculated as trivalent, with its 4f electrons held in the core, so their moment and levels are left out. Its PAW file is pslibrary's, regenerated with an added f projector that was set by agreement with VASP.", "Tm's empty 4f level may really lie below the conduction band, and narrow the gap.", "The gap in r²SCAN+rVV10 is usually too narrow, unless a real 4f level lies inside it."], "values": {"mean_charges_e": {"Cs": 0.88, "Ca": 1.56, "Tm": 2.05, "Br": -0.75}, "mean_basin_volumes_Å3": {"Cs": 40.2, "Ca": 13.7, "Tm": 14.7, "Br": 42.8}}, "structure": {"cell": {"a": 7.32, "c": 7.775}, "sites": [["Cs", "1a", 0, 0, 0], ["Ca", "1d", "1/3", "2/3", 0.5], ["Tm", "1f", "2/3", "1/3", 0.5], ["Br", "6l", 0.3812, 0.0128, 0.7083]], "relaxed_in": "r²SCAN+rVV10", "starting_structure": "a calculated one from the Alexandria database"}, "ground_state": {"method": "r²SCAN+rVV10", "program": "our DFT code", "energy_above_hull_meV_per_atom": 31, "magnetic_order_without_4f_moments": "none"}, "notes_on_the_results": {"notes": ["The basins leave out 10% of the cell, where the density is under 0.001 electrons per bohr³."]}, "run_times": {"this_property": ["Our DFT code, r²SCAN+rVV10 single point with Bader charges (9 atoms, 5×5×5 k-mesh): 41 s on 4 vCPUs (Intel Xeon)."]}}